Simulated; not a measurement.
{"formula": "Sr5O(PO4)3", "space_group": "P6_3/m", "property": "effective masses", "method": {"name": "r²SCAN without spin–orbit coupling or phonons, as the bare bands' conductivity masses, averaged over each edge's carriers at 300 K", "program": "The DFT code and BoltzTraP2 26.3.1"}, "notes": ["A carrier's mass is the harmonic mean over directions.", "The distance to the next band is the least at one k-point, among the states within 0.1 eV of the edge.", "The moments are held in their order, which a real crystal may have lost at 300 K. Another order, even of nearly the same energy, can halve or double a heavy mass.", "Values are capped at 50 mₑ. A heavier mass is only rough, and the interpolation's noise can make it far too light.", "Coordinates of k are in the reciprocal axes of the conventional cell.", "The remaining notes are on the crystal's structure and ground state.", "Where the moments lie on non-metals, the gap in r²SCAN can be far narrower than a hybrid functional's.", "r²SCAN can choose the wrong magnetic order, or give one to a crystal that really has none."], "caution": "Some of these results are doubtful; see the notes after them.", "values": {"electron_mass_mₑ": 21, "electron_masses_by_direction_mₑ": {"in the ab plane": "over 50", "along c": 7.2}, "electron_density_of_states_mass_mₑ": 11, "effective_density_of_conduction_states_at_300_K_per_cm3": 9.3e+20, "conduction_bottom_at": "A", "distance_to_the_next_conduction_band_of_its_spin_eV": 4.31, "hole_mass_mₑ": 14, "hole_masses_by_direction_mₑ": {"in the ab plane": 20, "along c": 8.7}, "hole_density_of_states_mass_mₑ": 14, "effective_density_of_valence_states_at_300_K_per_cm3": 1.3e+21, "valence_top_at": "near k = (0.2, 0.07, 0)", "distance_to_the_next_valence_band_of_its_spin_eV": 0.0}, "structure": {"cell": {"a": 9.789, "c": 7.291}, "sites": [["Sr", "4f", "1/3", "2/3", 0.0002], ["Sr", "6h", 0.0143, 0.2606, 0.25], ["P", "6h", 0.401, 0.3669, 0.25], ["O", "2a", 0, 0, 0.25], ["O", "6h", 0.1463, 0.6658, 0.25], ["O", "6h", 0.5388, 0.1221, 0.25], ["O", "12i", 0.0862, 0.3468, 0.5784]], "relaxed_in": "r²SCAN", "starting_structure": "a calculated one from the Alexandria database"}, "ground_state": {"method": "r²SCAN", "program": "dft", "energy_above_hull_meV_per_atom": 23, "magnetic_order": "antiferromagnetic"}, "notes_on_the_results": {"notes": ["Electrons, whose edge lies at A: 380 mₑ in the ab plane and 7.16 along c, with a harmonic mean of 20.7. Their density-of-states mass, with all bands and valleys, is 11.1 mₑ. At the edge's own wavevector, the next band of its spin lies 5.56 eV higher. Among the states within 0.1 eV of the edge, that vertical distance falls to about 4.31 eV.", "The gap of these bands, 1.72 eV, is well under HSE06's, 3.28, so their edges may be other states than the real ones, or have other shapes.", "A check of the slopes at some points suggests that the interpolation makes the holes about 9% too heavy."], "on_the_method": {"known_error": "We have no test on magnets or on bands as narrow as its electrons' and holes', whose masses depend strongly on the functional, and whose real carriers often hop as small polarons."}}, "run_times": {"this_property": ["r²SCAN single point with band energies, 6 runs (42 atoms, 80 k-points, spin-polarised): from 33 s (bands at 1 k-point) to 12 min (bands at 320 k-points) on 16 vCPUs, summing to 26 min.", "BoltzTraP2, band interpolation and Boltzmann transport (42 atoms, 34 bands, 134 irreducible k-points): 10 s on 4 vCPUs (AMD EPYC).", "Together these used 6.9 vCPU-hours."]}}